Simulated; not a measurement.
{"formula": "TlRhUS3", "space_group": "Cmcm", "property": "electric field gradients and quadrupole couplings", "method": {"name": "r²SCAN", "program": "dft", "known_error": "In our tests on 74 crystals, none a known magnet or with a U, 83 quadrupole couplings lay typically 10% from the measured ones, but small ones can be far off, and in four salts with nearly degenerate d orbitals Fe's Mössbauer splittings were mostly 1.6 to 3 times too large."}, "notes": ["The gradients are for atoms at rest. Vzz is the tensor's principal value of largest size. A coupling is the size of eQVzz/h, for the isotope's tabulated quadrupole moment Q (Stone, IAEA, INDC(NDS)-0833, 2021). A site's number counts its element's sites in the structure's order.", "Spin–orbit coupling is left out, which can move the gradients at and beside Tl and U. In our tests it moved some heavy elements' by next to nothing, and Bi's in Bi₂Se₃ by over half.", "We haven't compared a gradient at Tl with measurement, so the known error doesn't cover it.", "The gradients are those of the magnetic state, whose order, uneven filling of the orbitals or slight distortion can give a site a gradient or an asymmetry that the structure's symmetry forbids. Where it makes a site's atoms differ, the largest is given. An NQR line leaves out the hyperfine field of that order, which would split it.", "The remaining notes are on the crystal's structure and ground state.", "A partly filled 5f shell has several states in r²SCAN, and a calculation can end in one that is up to 0.1 eV per atom above the lowest, with another gap and another ranking of the magnetic orders.", "The ground state's moments on uranium are the spins alone, without the orbital moments that spin–orbit coupling brings. The real moments on uranium, and their order, may be quite different, or they may vanish.", "r²SCAN puts the filled 5f levels of uranium too high and the empty ones too low, which can close a gap.", "r²SCAN can give a metal moments that are too large, or that the real one lacks, and can choose the wrong order."], "caution": "Some of these results are doubtful; see the notes after them.", "structure": {"cell": {"a": 3.797, "b": 14.044, "c": 10.419}, "sites": [["Tl", "4c", 0, 0.2512, 0.25], ["Rh", "4c", 0, 0.5543, 0.25], ["U", "4a", 0, 0, 0], ["S", "4c", 0, 0.9583, 0.25], ["S", "8f", 0, 0.3696, 0.5431]], "relaxed_in": "r²SCAN", "starting_structure": "a calculated one from the Alexandria database"}, "values": {"sites": {"Tl": {"Vzz_1e21_V_per_m2": -10.6, "asymmetry": 0.26}, "Rh": {"Vzz_1e21_V_per_m2": 9.77, "asymmetry": 0.67}, "U": {"Vzz_1e21_V_per_m2": null}, "S1": {"Vzz_1e21_V_per_m2": -9.68, "asymmetry": 0.52, "Vzz_axis": "along c", "isotope": "33S", "quadrupole_coupling_size_MHz": 16.2, "highest_NQR_line_MHz": 8.48}, "S2": {"Vzz_1e21_V_per_m2": 7.1, "asymmetry": 0.06, "Vzz_axis": "at 12° to its shortest bond (to Rh)", "isotope": "33S", "quadrupole_coupling_size_MHz": 11.9, "highest_NQR_line_MHz": 5.96}}}, "ground_state": {"method": "r²SCAN", "program": "dft", "energy_above_hull_meV_per_atom": 51, "magnetic_order": "antiferromagnetic"}, "notes_on_the_results": {"notes": ["In 10²¹ V/m², Vzz comes out as −17.8 (asymmetry 0.76) at U. That isn't given as a value, since the f shell may be partly filled, and this calculation can't be relied on for which of its orbitals are filled.", "By Löwdin's projections, S1's p orbital along the axis of Vzz holds 1.51 electrons, and the two across it 1.40 each on average; S2's p orbital along the axis of Vzz holds 1.42 electrons, and the two across it 1.51 each on average. These counts move charge from anions to cations, so they compare only between sites with like neighbours, and to about 0.03 electron. In our tests an imbalance of under 0.2 electron followed the gradient poorly.", "At Tl and Rh, a coarser mesh of k-points may change the gradient by up to a quarter, or by 0.04 × 10²¹ V/m² where it is small.", "The remaining notes are on the crystal's structure and ground state.", "Spin–orbit coupling takes the ground state's density of states at the Fermi level from 0.47 to 0.57 per eV per atom."]}, "run_times": {"this_property": ["r²SCAN single point with electric field gradients, 2 runs (12 atoms, spin-polarised): 2.3 min (400 k-points) and 9.5 min (648 k-points) on 16 vCPUs (Intel Xeon).", "r²SCAN single point (12 atoms, 432 k-points, spin-polarised): 2.6 min on 16 vCPUs (Intel Xeon).", "Together these used 3.8 vCPU-hours."]}}